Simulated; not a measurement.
{"formula": "KMnCl3", "space_group": "P4/mbm", "property": "infrared spectrum", "method": {"name": "r²SCAN+U (U = 1.7 eV on Mn), from the harmonic vibrations at Γ and the Born charges, with those charges from Berry phases, and with the electronic permittivity in HSE06", "program": "dft", "known_error": "In our tests of r²SCAN on 200 measured infrared and Raman lines of 41 crystals, half of the frequencies were within 1.6% and nine in ten within 7%, soft ones worst, but no intensity was compared with a measurement; none of those tests was on a magnet."}, "notes": ["In our tests HSE06's electronic permittivity was 5% below the measured one in MnO, and 7 to 25% below PBEsol+U's in four oxides.", "Only a few kinds of bond are examined in naming a mode's motion, so it may also stretch others.", "The lines are at their harmonic, transverse frequencies. Stability away from Γ wasn't calculated. Intensities are areas, averaged over directions and for a mole of the formula as it's written. A relative one has the largest as 100, and is null where symmetry forbids the line. Brackets give the direction of the field that is absorbed. Only the main shares of the kinetic energy are given.", "The remaining notes are on the crystal's structure and ground state.", "In our tests on five chlorides and bromides, the gap in r²SCAN with a U was up to 1.5 eV too narrow.", "r²SCAN+U can choose the wrong magnetic order, or give one to a crystal that really has none."], "caution": "The crystal's structure or ground state is in some doubt; see the notes after the results.", "values": {"infrared_active_lines": 10, "strongest_line_cm-1": 240, "its_intensity_km_per_mol": 270, "total_intensity_km_per_mol": 934, "highest_polar_longitudinal_frequency_cm-1": 292, "lines": [{"frequency_cm-1": 37, "symmetry": "Eu (⊥ c)", "relative_intensity": 18, "raman_active": false, "kinetic_energy": "K 85%"}, {"frequency_cm-1": 58, "symmetry": "B1u", "relative_intensity": null, "raman_active": false, "kinetic_energy": "K 53%, Cl 47%"}, {"frequency_cm-1": 78, "symmetry": "Eu (⊥ c)", "relative_intensity": 7, "raman_active": false, "kinetic_energy": "Cl 52%, K 37%"}, {"frequency_cm-1": 87, "symmetry": "A1u", "relative_intensity": null, "raman_active": false, "kinetic_energy": "Mn 89%"}, {"frequency_cm-1": 95, "symmetry": "Eu (⊥ c)", "relative_intensity": 5, "raman_active": false, "kinetic_energy": "Cl 72%, K 26%"}, {"frequency_cm-1": 96, "symmetry": "A2u (∥ c)", "relative_intensity": 10, "raman_active": false, "kinetic_energy": "Mn 56%, K 31%"}, {"frequency_cm-1": 97, "symmetry": "A1g", "relative_intensity": null, "raman_active": true, "kinetic_energy": "Cl 100%"}, {"frequency_cm-1": 104, "symmetry": "Eu (⊥ c)", "relative_intensity": 24, "raman_active": false, "kinetic_energy": "Cl 60%, Mn 33%"}, {"frequency_cm-1": 119, "symmetry": "Eg", "relative_intensity": null, "raman_active": true, "kinetic_energy": "Cl 100%"}, {"frequency_cm-1": 127, "symmetry": "A2u (∥ c)", "relative_intensity": 73, "raman_active": false, "kinetic_energy": "K 49%, Cl 43%"}, {"frequency_cm-1": 130, "symmetry": "Eu (⊥ c)", "relative_intensity": 66, "raman_active": false, "kinetic_energy": "Cl 60%, K 23%, Mn 18%"}, {"frequency_cm-1": 139, "symmetry": "B1u", "relative_intensity": null, "raman_active": false, "kinetic_energy": "Cl 53%, K 47%"}, {"frequency_cm-1": 162, "symmetry": "B1g", "relative_intensity": null, "raman_active": true, "kinetic_energy": "Cl 100%", "motion": "stretches Mn–Cl"}, {"frequency_cm-1": 165, "symmetry": "B2g", "relative_intensity": null, "raman_active": true, "kinetic_energy": "Cl 100%"}, {"frequency_cm-1": 192, "symmetry": "Eu (⊥ c)", "relative_intensity": 7, "raman_active": false, "kinetic_energy": "Mn 90%", "motion": "stretches Mn–Cl"}, {"frequency_cm-1": 209, "symmetry": "A1u", "relative_intensity": null, "raman_active": false, "kinetic_energy": "Cl 89%", "motion": "stretches Mn–Cl"}, {"frequency_cm-1": 221, "symmetry": "A2u (∥ c)", "relative_intensity": 37, "raman_active": false, "kinetic_energy": "Cl 91%", "motion": "stretches Mn–Cl"}, {"frequency_cm-1": 240, "symmetry": "Eu (⊥ c)", "relative_intensity": 100, "raman_active": false, "kinetic_energy": "Cl 84%, Mn 16%", "motion": "stretches Mn–Cl"}, {"frequency_cm-1": 270, "symmetry": "A2g", "relative_intensity": null, "raman_active": false, "kinetic_energy": "Cl 100%", "motion": "stretches Mn–Cl"}]}, "structure": {"cell": {"a": 6.979, "c": 5.142}, "sites": [["K", "2c", 0, 0.5, 0.5], ["Mn", "2a", 0, 0, 0], ["Cl", "2b", 0, 0, 0.5], ["Cl", "4g", 0.1939, 0.6939, 0]], "relaxed_in": "r²SCAN+U (U = 1.7 eV on Mn)", "starting_structure": "a calculated one from the Materials Cloud three-dimensional crystals database, as copied in the data set Massive Atomic Diversity"}, "ground_state": {"method": "r²SCAN+U", "program": "dft", "energy_above_hull_meV_per_atom": 10, "magnetic_order": "antiferromagnetic"}, "notes_on_the_results": {"notes": ["By symmetry, the optical modes are A1g + B1g + B2g + Eg, seen in Raman spectra alone; 3A2u + 7Eu, seen in infrared spectra alone; and 2A1u + A2g + 2B1u, seen in neither.", "The Born charges, as means over directions and each element's atoms, are 1.23 for K, 2.55 for Mn and −1.26 for Cl. A line's dipole needn't follow from the mean Born charges, since their principal values run from −2.12 to −0.85 for Cl.", "The remaining notes are on the crystal's structure and ground state.", "The crystal lies 10 meV per atom above another structure of this formula, one from the Materials Project in space group Pnma."]}, "run_times": {"this_property": ["r²SCAN+U finite-difference Γ-point phonons with their ground state (20 atoms, 36 k-points, spin-polarised): 83 s on 16 vCPUs (AMD EPYC).", "r²SCAN+U single point with Berry-phase polarisation (20 atoms, 48 k-points, spin-polarised): 15 s on 4 vCPUs (AMD EPYC).", "r²SCAN+U single point with Berry-phase polarisation, 9 runs (20 atoms, 48 k-points, spin-polarised): 13 to 25 s each on 16 vCPUs (AMD EPYC), summing to 2.9 min.", "HSE06 single point (20 atoms, 8 k-points, spin-polarised): 19 s on 16 vCPUs (AMD EPYC).", "HSE06 DFPT permittivity and Born charges with their ground state (20 atoms, 8 k-points, further k-points of its own for the field's response, spin-polarised): 2.2 min on 32 vCPUs (AMD EPYC).", "Together these used 2.4 vCPU-hours."]}}